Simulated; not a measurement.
{"formula": "La5Ir2Au2", "space_group": "Cmce", "property": "Mössbauer parameters", "of": {"nucleus": "193Ir"}, "method": {"name": "r²SCAN", "program": "dft", "known_error": "These runs use's own PAW data, which differ from the ground state's."}, "notes": ["Spin–orbit coupling is left out, which can move the gradients at and beside Ir and Au. In our tests it moved some heavy elements' by next to nothing, and Bi's in Bi₂Se₃ by over half."], "structure": {"cell": {"a": 15.47, "b": 7.895, "c": 8.049}, "sites": [["La", "4a", 0, 0, 0], ["La", "16g", 0.1269, 0.1691, 0.3308], ["Ir", "8f", 0, 0.1342, 0.6315], ["Au", "8d", 0.208, 0, 0]], "relaxed_in": "r²SCAN", "starting_structure": "a calculated one from the Alexandria database"}, "values": {"sites": {"Ir": {"isomer_shift_mm_per_s": 2.5, "quadrupole_splitting_mm_per_s": -2.26, "Vzz_1e21_V_per_m2": -13.9, "asymmetry": 0.56, "Vzz_axis": "at 44° to its shortest bond (to La)"}}}, "ground_state": {"method": "r²SCAN", "program": "dft", "energy_above_hull_meV_per_atom": 39, "magnetic_order": "none"}, "notes_on_the_results": {"notes": ["The parameters are for atoms at rest. Velocities are for the γ ray of 73 keV. The splitting has the sign of eQVzz, for the ground level's tabulated quadrupole moment Q of +751 mb (Stone, IAEA, INDC(NDS)-0833, 2021).", "By Löwdin's projections in the DFT code, Ir's d orbitals hold 8.10 electrons, and dxy + dx²−y² − (dxz + dyz)/2 − dz² is +0.04, with z along the axis of Vzz. These counts move charge from anions to cations, so they compare only between sites with like neighbours, and to about 0.03 electron. A positive imbalance makes Vzz more positive, but uneven p orbitals, which aren't counted, often outweigh it.", "The isomer shift is against Ir metal, from the density at the nucleus by a straight line that is fitted to the measured shifts of 7 sites. So few sites make the known error itself unsure, and five of them are complex ions, which we calculated in salts of our own choice."]}, "run_times": {"this_property": ["r²SCAN single point with electric field gradients (18 atoms, 448 k-points): 3.6 min on 4 vCPUs (Intel Xeon).", "r²SCAN single point with electric field gradients on a coarser k-mesh as a check (18 atoms, 200 k-points): 2.6 min on 4 vCPUs (Intel Xeon).", "r²SCAN single point (18 atoms, 200 k-points): 58 s on 16 vCPUs (Intel Xeon).", "Together these used 40 vCPU-minutes."]}}